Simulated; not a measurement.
{"formula": "RbAgZrBr6", "space_group": "P-31c", "property": "orbital make-up of the electronic states", "method": {"name": "r²SCAN+rVV10, with Löwdin's projections of the states", "program": "our DFT code", "known_error": "In our tests on 61 crystals, our DFT code and VASP agreed within 0.05 eV on a centre and 1 point on a share nine times in ten, but another choice of orbitals often changes a share by 10 to 60% of itself, and typically moves a centre by 0.1 eV, or by 0.3 for an early metal's d and 0.7 for a metal's p."}, "notes": ["Our DFT code projects the states on free atoms' orbitals, made orthogonal by Löwdin's method, and our own script averages over energy, so counts and shares are approximate.", "A shell's centre is the mean energy of the middle 80% of its filled states, over all its element's atoms, and its marks are the means around their 10% and 90% points. Its count includes its share of the bonds, so a formally empty shell has one too.", "Energies are from the valence-band top, and states are counted down to −12 eV, or −17 for Rb 4p, Zr 4d and Br 4p. A shell may have gaps between its marks, so its centre is a mean and needn't be a level. Weight in a distant band can pull a mark far out, and the centre too.", "The shares of the highest filled and the lowest empty state are means over any states that are degenerate with them. Those within 0.3 eV can differ, since a flatter band nearby can outweigh that state.", "The rest of the states lies in shells that aren't named, such as most elements' outer s, or in no orbital, as between the atoms. Most metals' empty p shells aren't projected on, so their neighbours' counts and shares take in part of that weight.", "These states are calculated without spin–orbit coupling, which would split Br 4p and Rb 4p.", "The remaining notes are on the crystal's structure and ground state.", "r²SCAN+rVV10 puts Cu's and Ag's filled d levels too high, so such a compound's gap is typically 1 to 2 eV too narrow, and can close."], "values": {"filled_shells": {"Rb 4p": {"electrons_per_atom": 6.0, "centre_eV": -9.83, "lower_mark_eV": -9.8, "upper_mark_eV": -9.8}, "Ag 4d": {"electrons_per_atom": 9.9, "centre_eV": -1.79, "lower_mark_eV": -3.2, "upper_mark_eV": -0.2}, "Zr 4d": {"electrons_per_atom": 2.4, "centre_eV": null, "lower_mark_eV": null, "upper_mark_eV": -1.9}, "Br 4p": {"electrons_per_atom": 5.4, "centre_eV": -2.19, "lower_mark_eV": -3.5, "upper_mark_eV": -0.8}}, "shares_within_0.3_eV_of_the_valence_band_top_percent": {"Br 4p": 59, "Ag 4d": 39, "Zr 4d": 1, "the rest": 1}, "shares_within_0.3_eV_of_the_conduction_band_bottom_percent": {"Zr 4d": 78, "Br 4p": 14, "the rest": 8}, "shares_of_the_highest_filled_state_percent": {"Br 4p": 61, "Ag 4d": 38, "the rest": 1}, "shares_of_the_lowest_empty_state_percent": {"Zr 4d": 78, "Br 4p": 10, "the rest": 13}}, "structure": {"cell": {"a": 7.224, "c": 13.992}, "sites": [["Rb", "2b", 0, 0, 0], ["Ag", "2c", "1/3", "2/3", 0.25], ["Zr", "2d", "2/3", "1/3", 0.25], ["Br", "12i", 0.0229, 0.3888, 0.6391]], "relaxed_in": "r²SCAN+rVV10", "starting_structure": "a calculated one from the Alexandria database"}, "ground_state": {"method": "r²SCAN+rVV10", "program": "our DFT code", "energy_above_hull_meV_per_atom": 54, "magnetic_order": "none"}, "notes_on_the_results": {"notes": ["Part of Zr 4d lies far down, among the s bands, which pull its lower mark down to −10.1 eV, and can pull its centre too, which comes out at −3.34 eV, so neither is given as a value.", "The highest energy at which Rb 4p holds most of the states is −9.75 eV, and the next band begins 5.85 eV above that."]}, "run_times": {"this_property": ["Our DFT code, r²SCAN+rVV10 single point with density of states (18 atoms, 48 k-points, 324-point k-mesh for the density of states): 40 s on 16 vCPUs (Intel Xeon)."]}}